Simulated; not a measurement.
{"formula": "LaSbOSe2", "space_group": "P4/nmm", "property": "optical response and colour of a metal", "method": {"name": "r²SCAN+rVV10", "program": "dft", "known_error": "In our tests on 21 metals, its reflectance near 633 nm missed the measured one by 4 percentage points in the median, but by 19 to 28 in copper, TiN and AuAl₂, and in an earlier test by 38 in VN."}, "notes": ["The spectrum is that of independent particles, without local fields or spin–orbit coupling. The free electrons' damping isn't calculated, but taken as 0.1 eV. The transitions between bands are smeared by 0.1 eV, and their lifetimes, which would smooth peaks and dips, are left out.", "Local fields would change ε most for light polarised perpendicular to its layers. r²SCAN+rVV10 misplaces the f levels of La, so the transitions from or to them are unreliable.", "The remaining notes are on the crystal's structure and ground state.", "The ground state's two gaps alone don't show whether spin–orbit coupling has inverted the bands."], "caution": "Some of these results are doubtful; see the notes after them.", "structure": {"origin_choice": 2, "cell": {"a": 4.074, "c": 14.41}, "sites": [["La", "2c", 0.25, 0.25, 0.0857], ["Sb", "2c", 0.25, 0.25, 0.632], ["O", "2a", 0.75, 0.25, 0], ["Se", "2c", 0.25, 0.25, 0.3903], ["Se", "2c", 0.25, 0.25, 0.8077]], "relaxed_in": "r²SCAN+rVV10", "starting_structure": "a calculated one, made by putting other elements into a structure from the Materials Project or the Crystallography Open Database and relaxing it with the learned potential PET-OMat"}, "values": {"unscreened_plasma_energy_of_free_electrons_eV": null, "polarisation_of_plasmon_and_onset": "none, as they are those of the mean ε", "lowest_plasmon_eV": null, "interband_onset_eV": null, "reflectance_percent": {"450 nm": 44, "550 nm": 47, "633 nm": 46, "650 nm": 47}, "permittivity_at_633_nm": {"ε1": 0.22, "ε2": 10}, "interband_ε2": {"0.5 eV": 24, "0.75 eV": 25, "1 eV": 39, "1.25 eV": 40, "1.5 eV": 12, "2 eV": 10, "3 eV": 4.1, "5 eV": 4.9}, "colour_CIELAB": {"L*": 74, "a*": -3, "b*": 3, "C*": 4}, "sunlight_absorbed_by_an_opaque_piece_percent": 51, "daylight_through_a_10_nm_film_percent": 40, "width_of_hyperbolic_range_eV": 0.16, "absorption_of_a_small_sphere_in_water_um2_per_um3": {"400 to 700 nm": 23, "700 to 1350 nm": 3.6}, "mean_interband_ε2_from_800_to_2500_nm": 29}, "ground_state": {"method": "r²SCAN+rVV10", "program": "dft", "energy_above_hull_meV_per_atom": 0, "magnetic_order": "none"}, "notes_on_the_results": {"notes": ["A reflectance is a flat surface's at normal incidence, and the colour is that of its mirror reflection in daylight. They and ε are means over polarisations. The film is free-standing, and the sunlight is AM1.5G. The sphere is far smaller than the wavelength, and a value for a range is a mean over photon energy.", "The crystal is so anisotropic that the film is calculated from the whole tensor of ε, and not from its mean. The film's value is the daylight that passes through flat grains which are much wider than the wavelength, averaged over all their orientations, for unpolarised light that falls face on. A single crystal 10 nm thick would pass 30 to 50%, depending on its orientation. A film whose grains are far smaller than its thickness would pass 40%, by Bruggeman's effective medium. We haven't tested either model of the grains against a measured film, and grains of a size between them can give a value outside both.", "In this method it is a semimetal, whose few free carriers depend on how the Fermi level is smeared. Their plasma energy comes out about 0.3 eV (0.4 across c and 0.0 along c), which is too rough to count as a value, and the plasmon gets none either.", "Up to 8 eV, the mean ε₂ of the transitions between bands has local peaks of 48 at 1.1 eV, 11 at 4.2 eV, 5.8 at 5.3 eV and 6.3 at 6.8 eV. It is already over 1 at 0.3 eV, the lowest energy that is looked at, so no onset is given.", "At 633 nm, by axis, ε is −4.4 + 14i across c and 9.4 + 3.4i along c. Depending on the polarisation, it reflects 55% across c and 28% along c, a contrast of 27 points.", "Between 0.5 and 5 eV, a small sphere of it in water absorbs with its most prominent peak at 3.04 eV, where its cross-section for each volume is 43 μm² per μm³ and ε is −1.9 + 4.6i for the polarisation that absorbs most. The sphere's plasmon needs ε₁ near −3.5 and a small ε₂.", "From 1.44 eV to 1.60 eV the crystal is hyperbolic: ε₁ is negative for one polarisation and positive for another, and in both larger in size than ε₂. The loss matters least at 1.52 eV, where ε is −18 + 16i across c and 11 + 0.31i along c. Its lower end is set by the negative ε₁, and just beyond it ε is −24 + 24i across c. Its upper end is set by the negative ε₁, and just beyond it ε is −11 + 12i across c.", "The remaining notes are on the crystal's structure and ground state.", "The ground state's bands, in r²SCAN+rVV10, touch or overlap only slightly, and that functional can close a real gap."]}, "run_times": {"this_property": ["r²SCAN+rVV10 single point with independent-particle optics (10 atoms, 144 k-points, 155 bands, k·p interpolation between the k-points): 83 s on 4 vCPUs (AMD EPYC)."]}}